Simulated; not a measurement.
{"formula": "La5Sn3N", "space_group": "P6_3/mcm", "property": "optical response and colour of a metal", "method": {"name": "r²SCAN", "program": "dft", "known_error": "In our tests on 21 metals, its reflectance near 633 nm missed the measured one by 4 percentage points in the median, but by 19 to 28 in copper, TiN and AuAl₂, and in an earlier test by 38 in VN."}, "notes": ["The spectrum is that of independent particles, without local fields or spin–orbit coupling. The free electrons' damping isn't calculated, but taken as 0.1 eV. The transitions between bands are smeared by 0.1 eV, and their lifetimes, which would smooth peaks and dips, are left out.", "A reflectance is a flat surface's at normal incidence, and the colour is that of its mirror reflection in daylight. They and ε are means over polarisations. The film is free-standing and has that mean ε, and the sunlight is AM1.5G. The sphere is far smaller than the wavelength, and a value for a range is a mean over photon energy.", "r²SCAN misplaces the f levels of La, so the transitions from or to them are unreliable."], "caution": "Some of these results are doubtful; see the notes after them.", "values": {"unscreened_plasma_energy_of_free_electrons_eV": null, "polarisation_of_plasmon_and_onset": "none, as they are those of the mean ε", "lowest_plasmon_eV": null, "interband_onset_eV": null, "reflectance_percent": {"450 nm": 45, "550 nm": 46, "633 nm": 44, "650 nm": 43}, "permittivity_at_633_nm": {"ε1": 8.5, "ε2": 15}, "interband_ε2": {"0.5 eV": 31, "0.75 eV": 25, "1 eV": 22, "1.25 eV": 18, "1.5 eV": 13, "2 eV": 15, "3 eV": 9.6, "5 eV": 10}, "colour_CIELAB": {"L*": 73, "a*": -4, "b*": 1, "C*": 4}, "sunlight_absorbed_by_an_opaque_piece_percent": 54, "daylight_through_a_10_nm_film_percent": 27, "width_of_hyperbolic_range_eV": 0.0, "absorption_of_a_small_sphere_in_water_um2_per_um3": {"400 to 700 nm": 16, "700 to 1350 nm": 5.7}, "mean_interband_ε2_from_800_to_2500_nm": 22}, "structure": {"cell": {"a": 9.44, "c": 6.929}, "sites": [["La", "4d", "1/3", "2/3", 0], ["La", "6g", 0.2145, 0, 0.25], ["Sn", "6g", 0.5953, 0, 0.25], ["N", "2b", 0, 0, 0]], "relaxed_in": "r²SCAN", "starting_structure": "a calculated one from the Alexandria database"}, "ground_state": {"method": "r²SCAN", "program": "dft", "energy_above_hull_meV_per_atom": 8, "magnetic_order": "none"}, "notes_on_the_results": {"notes": ["In this method it is a semimetal, whose few free carriers depend on how the Fermi level is smeared. Their plasma energy comes out about 0.6 eV, which is too rough to count as a value, and the plasmon gets none either.", "Up to 8 eV, the mean ε₂ of the transitions between bands has local peaks of 17 at 2.3 eV and 11 at 4.9 eV. It is already over 1 at 0.3 eV, the lowest energy that is looked at, so no onset is given.", "At 633 nm, depending on the polarisation, it reflects 43% across c and 45% along c, a contrast of 2 points.", "The absorption of a small sphere of it in water has no strong, clear peak between 0.5 and 5 eV, but rises to 49 μm² per μm³ by 5 eV. The sphere's plasmon needs ε₁ near −3.5 and a small ε₂.", "From 2.63 eV to 2.89 eV, ε₁ is negative for one polarisation and positive for another. But to count as hyperbolic it has to be larger in size than ε₂ in both, and no such range is 0.05 eV wide. Within that stretch it comes nearest at 2.83 eV, where ε is 1.0 + 10i across c and −1.1 + 11i along c."]}, "run_times": {"this_property": ["r²SCAN single point with independent-particle optics (18 atoms, 175 k-points, 368 bands, k·p interpolation between the k-points): 4.5 min on 4 vCPUs (AMD EPYC)."]}}